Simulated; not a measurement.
{"formula": "K2SiF6", "space_group": "P6_3mc", "property": "elastic stiffness", "method": {"name": "r²SCAN, from the stresses under strains of about 1% with the atoms relaxed, at 0 K", "program": "dft", "known_error": "In our tests of r²SCAN on semiconductors and insulators without moments, the bulk modulus was typically 6% from the measured one (167 crystals), and the shear modulus 4%, mostly too high (57)."}, "notes": ["The constants are the independent ones, in Voigt's notation, with x along a and y in the plane of a and b.", "The first three moduli are a polycrystal's, as Hill's means of Reuss's and Voigt's bounds, and they give the sound speeds and the Debye temperature. The hydrostatic bulk modulus is a single crystal's, in the limit of zero pressure. The minimum conductivity is Cahill's estimate of what vibrations alone would carry in the same solid fully disordered, at high temperature, and isn't the crystal's.", "An elastically stable crystal can still have unstable vibrations.", "The remaining notes are on the crystal's structure and ground state.", "The gap of a halide in r²SCAN is typically 25 to 35% too narrow, by our tests."], "structure": {"cell": {"a": 5.596, "c": 9.142}, "sites": [["K", "2a", 0, 0, 0], ["K", "2b", "1/3", "2/3", 0.2214], ["Si", "2b", "1/3", "2/3", 0.8393], ["F", "6c", 0.1887, 0.8113, 0.7351], ["F", "6c", 0.4756, 0.5244, 0.9479]], "relaxed_in": "r²SCAN", "starting_structure": "a measured one from the Crystallography Open Database"}, "values": {"bulk_modulus_GPa": 30.4, "shear_modulus_GPa": 15.9, "young_modulus_GPa": 40.5, "poisson_ratio": 0.28, "elastically_stable": true, "elastic_constants_GPa": {"C11": 54.8, "C12": 21.3, "C13": 18.3, "C33": 48.5, "C44": 14.7}, "density_g_per_cm3": 2.95, "hydrostatic_bulk_modulus_GPa": 30.3, "bulk_modulus_bounds_GPa": [30.3, 30.4], "shear_modulus_bounds_GPa": [15.8, 15.9], "universal_anisotropy_index": 0.03, "bulk_over_shear_modulus": 1.91, "young_moduli_along_x_y_z_GPa": [43.6, 43.6, 39.7], "linear_compressibilities_along_x_y_z_per_TPa": [10.0, 10.0, 13.1], "longitudinal_sound_speed_km_per_s": 4.18, "transverse_sound_speed_km_per_s": 2.32, "mean_sound_speed_km_per_s": 2.58, "debye_temperature_K": 321, "minimum_lattice_thermal_conductivity_W_per_m_K": 0.85}, "measured": ["Measured on K2SiF6 (hieratite, cubic, Fm-3m): density 2.67 g/cm³ (specific gravity of mineral).", "Measured on K2SiF6 (hieratite, Fm-3m): density 2.665 g/cm³.", "Measured on K2SiF6 (hieratite, Fm-3m): density 2.719 g/cm³ (from unit cell, X-ray)."], "ground_state": {"method": "r²SCAN", "program": "dft", "energy_above_hull_meV_per_atom": 0, "magnetic_order": "none"}, "run_times": {"this_property": ["r²SCAN relaxation in a fixed cell for the elastic constants, 5 runs (18 atoms, 108 k-points): from 10 s (2 steps) to 22 s (4 steps) on 16 vCPUs (AMD EPYC), summing to 73 s."]}}